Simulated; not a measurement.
{"formula": "Zn2(BO3)(OH)·H2O", "space_group": "P1", "property": "spin–orbit splittings at the band edges", "method": {"name": "r²SCAN with spin–orbit coupling", "program": "dft", "known_error": "In our tests on 11 semiconductors with no atom heavier than tellurium, r²SCAN's split-off energies were typically 5% under the measured ones (in Carrier and Wei, arXiv:cond-mat/0403409), while its gaps are usually too narrow, and its spin splittings have had only one test against measurement (Sakano et al., arXiv:1205.3005)."}, "notes": ["The bands, and so the gap, were made self-consistent with spin–orbit coupling, with no atom moved.", "Coordinates of k are in the reciprocal axes of the conventional cell.", "The remaining notes are on the crystal's structure and ground state.", "The gap in r²SCAN+rVV10 is typically 20 to 30% too narrow, by our tests."], "values": {"r²SCAN_gap_without_the_coupling_eV": 3.8, "r²SCAN_gap_with_the_coupling_eV": 3.8, "valence_top_at": "near k = (0.35, 0.3, 0.04)", "conduction_bottom_at": "Γ", "valence_spin_splitting_meV": 6, "conduction_spin_splitting_meV": 0, "conduction_spin_splitting_coefficient_α_eV_Å": "under 0.05"}, "structure": {"cell": {"a": 4.871, "b": 4.969, "c": 5.8, "alpha": 88.73, "beta": 91.39, "gamma": 119.29}, "sites": [["Zn", "1a", 0, 0, 0], ["Zn", "1a", 0.3373, 0.6764, 0.7588], ["H", "1a", 0.0941, 0.8521, 0.3907], ["H", "1a", 0.267, 0.5096, 0.3656], ["H", "1a", 0.7525, 0.8545, 0.388], ["B", "1a", 0.6658, 0.3424, 0.8916], ["O", "1a", 0.3686, 0.7141, 0.4304], ["O", "1a", 0.3891, 0.3494, 0.9089], ["O", "1a", 0.6633, 0.0664, 0.8871], ["O", "1a", 0.9423, 0.6166, 0.879], ["O", "1a", 0.9806, 0.9649, 0.3415]], "relaxed_in": "r²SCAN+rVV10", "starting_structure": "a calculated one from the Open Quantum Materials Database"}, "ground_state": {"method": "r²SCAN+rVV10", "program": "dft", "energy_above_hull_meV_per_atom": 37, "magnetic_order": "none"}, "notes_on_the_results": {"notes": ["Without the coupling, neither edge is a threefold level that lies clear of the other bands, so no split-off energy is given.", "Spins at the valence edge: the band's two branches lie 6.2 meV apart. The edge is a valley away from the k-points at which time reversal makes them meet, so it has no linear coefficient.", "Spins at the conduction edge: the band's two branches lie within 1 meV of each other. Near Γ they have no splitting that is linear in k, or one with a coefficient under 0.05 eV Å."]}, "run_times": {"this_property": ["r²SCAN single point (11 atoms, 80 k-points): 12 s on 4 vCPUs (Intel Xeon).", "r²SCAN single point (11 atoms, 336 k-points): 15 s on 16 vCPUs (Intel Xeon).", "r²SCAN single point with band energies (11 atoms, 80 k-points, bands at 302 k-points): 5 s on 16 vCPUs (AMD EPYC).", "r²SCAN single point with band energies (11 atoms, 80 k-points, bands at 22 k-points): 20 s on 4 vCPUs (Intel Xeon).", "r²SCAN+SOC single point with band energies (11 atoms, 80 k-points, with a search for the band edges over many further k-points): 25 s on 16 vCPUs (Intel Xeon).", "Together these used 14 vCPU-minutes."]}}